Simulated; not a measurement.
{"formula": "CsFe2SnBr8", "space_group": "P1", "property": "relaxed structure and formation energy", "method": {"name": "r²SCAN+U+rVV10 (U = 2.5 eV on Fe)", "program": "dft", "known_error": "On oxides and halides with a U in our tests, it missed measured formation enthalpies by 0.03 eV per atom and volumes by 2% on average. Its competing phases and elements may have used any of our builds. Put on one zero, their energies agreed within 0.13 meV per atom in nine of ten, but about one magnetic run in fifty ended in another state."}, "notes": ["A learned potential took the relaxation's first steps, and DFT finished it. No distortion of lower symmetry was looked for, except any that an order of spins or orbitals brings, so the crystal may be unstable against one.", "The values with spin–orbit coupling rest on a further run, with no atom moved and the spins started along c. All the others leave it out.", "The hull is built from a list of measured and predicted phases of these elements, in the same method. Most of those were relaxed by a learned potential and then loosely by DFT, which in a few left the potential's cell as it was.", "The energies of the metals with a U, and of O₂, F₂ and Cl₂, each have a shift that is fitted to measured formation enthalpies.", "A label such as Fe1 counts that element's sites, in the structure's order.", "The formation energy is relative to bcc Cs, Fe's fitted energy, grey Sn and solid Br₂.", "Our list of phases has no other structure of this formula, so none was compared.", "Its gap is called direct or indirect in the zone of the magnetic cell, which is twice as large as the crystal's primitive cell and folds its bands.", "In our tests on five chlorides and bromides, the gap in r²SCAN with a U was up to 1.5 eV too narrow.", "r²SCAN+U+rVV10 can choose the wrong magnetic order, or give one to a crystal that really has none.", "With a U, an order of the d orbitals can distort a crystal far more than it really does."], "caution": "Some of these results are doubtful; see the notes after them.", "structure": {"cell": {"a": 6.857, "b": 6.861, "c": 10.5, "alpha": 89.89, "beta": 71.19, "gamma": 60.15}, "sites": [["Cs", "1a", 0, 0, 0], ["Fe", "1a", 0.4964, 0.2465, 0.7657], ["Fe", "1a", 0.5012, 0.7487, 0.2455], ["Sn", "1a", 0.9945, 0.502, 0.5185], ["Br", "1a", 0.1044, 0.8178, 0.3277], ["Br", "1a", 0.2183, 0.5705, 0.6796], ["Br", "1a", 0.3167, 0.3411, 0.0097], ["Br", "1a", 0.4916, 0.0769, 0.3235], ["Br", "1a", 0.5381, 0.8895, 0.6729], ["Br", "1a", 0.6558, 0.6715, 0.0061], ["Br", "1a", 0.7503, 0.4332, 0.3259], ["Br", "1a", 0.8979, 0.2083, 0.6804]], "relaxed_in": "r²SCAN+U+rVV10 (U = 2.5 eV on Fe)", "before_relaxation": {"source": "a calculated one from the Alexandria database", "space_group": "R-3", "cell": {"a": 7.013, "c": 30.903}, "sites": [["Cs", "3a", 0, 0, 0], ["Fe", "6c", 0, 0, 0.2487], ["Sn", "3b", 0, 0, 0.5], ["Br", "6c", 0, 0, 0.3249], ["Br", "18f", 0.0012, 0.3475, 0.4428]]}}, "values": {"formation_energy_eV_per_atom": -0.969, "energy_above_hull_meV_per_atom": 101, "band_gap_eV": 1.35, "gap_is_direct": false, "least_direct_gap_eV": 1.39, "density_g_per_cm3": 4.18, "volume_Å3_per_atom": 33.16, "magnetic_order": "antiferromagnetic", "kind_of_order_is_decided_in_this_method": true, "net_moment_μB_per_formula_unit": 0.0, "formation_energy_with_spin_orbit_eV_per_atom": -0.964, "band_gap_with_spin_orbit_eV": 1.31, "dimensions_of_bonding": 3, "is_polar": true, "nearest_neighbours_Å": {"Fe–Br": 2.34, "Sn–Br": 2.8, "Cs–Br": 3.78}, "neighbours": {"Cs": "12 Br at 3.78 to 4.03 Å [CsBr₁₂ cuboctahedron]", "Fe1": "4 Br (1 at 2.38, 2 at 2.48 and 1 at 2.51 Å) [FeBr₄ tetrahedron]", "Fe2": "4 Br (1 at 2.34 and 3 at 2.36 Å) [FeBr₄ tetrahedron]", "Sn": "6 Br at 2.80 to 3.18 Å", "Br1, Br4, Br5 and Br8": "1 Fe at 2.36 to 2.48 Å, 1 Sn at 2.82 to 3.15 Å (Fe–Br–Sn 118 to 123°) and 1 Cs at 3.78 to 3.88 Å", "Br2": "1 Fe at 2.51 Å, 1 Sn at 2.80 Å (Fe–Br–Sn 121°) and 1 Cs at 3.83 Å", "Br3 and Br6": "1 Fe at 2.34 to 2.38 Å and 3 Cs at 3.92 to 4.03 Å", "Br7": "1 Fe at 2.36 Å, 1 Sn at 3.18 Å (Fe–Br–Sn 120°) and 1 Cs at 3.83 Å"}, "lowest_mixture_of_other_formulas": [{"formula": "FeBr2", "space_group": "P-3m1", "share_of_atoms": 0.5, "formation_energy_eV_per_atom": -0.838, "structure_is_from": "the Materials Project"}, {"formula": "Cs2SnBr6", "space_group": "Fm-3m", "share_of_atoms": 0.375, "formation_energy_eV_per_atom": -1.459, "structure_is_from": "the Materials Project"}, {"formula": "SnBr2", "space_group": "Pnma", "share_of_atoms": 0.125, "formation_energy_eV_per_atom": -0.832, "structure_is_from": "the Materials Project"}], "energy_above_that_mixture_meV_per_atom": 101}, "notes_on_the_results": {"notes": ["The crystal's relaxation began in space group R-3 with 12 atoms in the primitive cell, and didn't keep that symmetry.", "Through its 4 Br, each Fe shares corners with 3 Sn. Through its 6 Br, Sn shares corners with 6 Fe. That count leaves out Cs.", "Occupations of the d shells' natural orbitals, out of 1 for each spin, with U = 2.5 eV on Fe: Fe1, majority 1.00 × 4, 0.99 and minority 0.98, 0.12, 0.10, 0.07, 0.05; Fe2, majority 1.00 × 5 and minority 0.27 × 2, 0.26, 0.13 × 2.", "The electrons with a U may settle in several states, and this is the lowest that a search found in this cell. The orbitals with a U have less symmetry than the starting structure, and the atoms were free to follow."]}, "run_times": {"relaxation_and_ground_state": ["The learned potential PET-OMat, first guess at the structure, which DFT may not use (12 atoms): 7 s on 4 vCPUs (AMD EPYC).", "r²SCAN+U+rVV10 single point (12 atoms, 25 k-points, spin-polarised): 2.8 min on 4 vCPUs (Intel Xeon).", "r²SCAN+U+rVV10 search for the lowest filling of the orbitals, 2 runs (12 atoms, spin-polarised, light settings): 3.7 min (12 k-points) and 28 min (16 k-points) on 4 vCPUs (Intel Xeon).", "r²SCAN+U+rVV10 search for the lowest filling of the orbitals (24 atoms, 6 k-points, spin-polarised, light settings): 28 s on 16 vCPUs (Intel Xeon).", "r²SCAN+U+rVV10 single point, 14 runs (12 atoms): from 35 s (18 k-points, light settings) to 5.3 min (25 k-points, spin-polarised) on 4 vCPUs (Intel Xeon), summing to 23 min.", "r²SCAN+U+rVV10 single point, 19 runs (spin-polarised): from 11 s (24 atoms, 9 k-points, light settings) to 38 s (12 atoms, 32 k-points) on 16 vCPUs, summing to 6.2 min.", "r²SCAN+U+rVV10 relaxation, 6 runs (spin-polarised): from 43 s (12 atoms, 60 k-points, 2 steps) to 1.8 min (12 atoms, 108 k-points, 2 steps) on 16 vCPUs, summing to 8.1 min.", "r²SCAN+U+rVV10 single point with band energies, 3 runs (24 atoms, spin-polarised): from 17 s (12 k-points, bands at 15 k-points) to 3.6 min (54 k-points, bands at 83 k-points) on 16 vCPUs, summing to 5.9 min.", "r²SCAN+U+rVV10+SOC single point with band energies (24 atoms, 12 k-points, bands at 15 k-points): 84 s on 16 vCPUs (Intel Xeon).", "Together these used 9.8 vCPU-hours."]}}